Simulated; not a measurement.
{"formula": "CsRbFeI4", "space_group": "P-1", "property": "magnetic ground state among collinear orders", "method": {"name": "r²SCAN+U+rVV10 (U = 2.5 eV on Fe)", "program": "dft", "known_error": "On oxides and halides with a U in our tests, it told rightly whether a magnet has a net moment or is an antiferromagnet in 158 of 184, missed measured ordered moments by 0.3 μB on average, and gave an order to 10 of 11 that really have none. Its competing phases and elements may have used any of our builds. Put on one zero, their energies agreed within 0.13 meV per atom in nine of ten, but about one magnetic run in fifty ended in another state."}, "notes": ["The moments are spins alone, and a site's is that within a sphere whose radius is about 0.4 of its atom's shortest bond.", "The values with spin–orbit coupling rest on a further run, with no atom moved and the spins started along c. All the others leave it out.", "In our tests on five chlorides and bromides, the gap in r²SCAN with a U was up to 1.5 eV too narrow.", "With a U, an order of the d orbitals can distort a crystal far more than it really does."], "caution": "Some of these results are doubtful; see the notes after them.", "values": {"magnetic_order": "antiferromagnetic", "kind_of_order_is_decided_in_this_method": true, "net_moment_μB_per_formula_unit": 0.0, "site_moments_μB": {"Fe": [3.57, -3.57]}, "with_spin_orbit": {"sizes_of_spin_moments_μB": {"Fe": 3.57}}, "without_it_on_the_same_k_points": {"sizes_of_spin_moments_μB": {"Fe": 3.57}}, "list_of_orders": [{"order": "the ground state's order (spins opposed in none of the Fe–Fe pairs at 6.59 Å, all at 6.65 Å, none at 7.15 Å, all at 7.17 Å and 2/3 at 7.41 Å)", "energy_meV_per_magnetic_atom": -1.6}, {"order": "spins opposed in all of the Fe–Fe pairs at 6.59 Å, none at 6.65 Å, none at 7.15 Å, all at 7.17 Å and none at 7.41 Å", "energy_meV_per_magnetic_atom": -1.5}, {"order": "spins opposed in all of the Fe–Fe pairs at 6.59 Å, none at 6.65 Å, none at 7.15 Å, all at 7.17 Å and all at 7.41 Å", "energy_meV_per_magnetic_atom": -1.5}, {"order": "spins opposed in none of the Fe–Fe pairs at 6.59 Å, all at 6.65 Å, all at 7.15 Å, none at 7.17 Å and 2/3 at 7.41 Å", "energy_meV_per_magnetic_atom": -1.4}, {"order": "parallel spins", "energy_meV_per_magnetic_atom": 0}]}, "structure": {"cell": {"a": 7.412, "b": 8.184, "c": 10.707, "alpha": 89.83, "beta": 71.55, "gamma": 89.06}, "sites": [["Cs", "2i", 0.2139, 0.2528, 0.0877], ["Rb", "2i", 0.3407, 0.7619, 0.4635], ["Fe", "2i", 0.1007, 0.2506, 0.7116], ["I", "2i", 0.1803, 0.2436, 0.4506], ["I", "2i", 0.2603, 0.7482, 0.1428], ["I", "2i", 0.2683, 0.9897, 0.7765], ["I", "2i", 0.2751, 0.5087, 0.7641]], "relaxed_in": "r²SCAN+U+rVV10 (U = 2.5 eV on Fe)", "starting_structure": "a calculated one from the Alexandria database"}, "ground_state": {"method": "r²SCAN+U+rVV10", "program": "dft", "energy_above_hull_meV_per_atom": 0}, "notes_on_the_results": {"notes": ["By their coarse meshes of k-points, the list's energies can be several meV off.", "The crystal's relaxation began in space group P2_1/m with 14 atoms in the primitive cell, and didn't keep that symmetry.", "Spins are parallel out to 6.59 Å, and opposed in all of the Fe–Fe pairs at 6.65 Å and in none at 7.15 Å. The spins form alternating (−1 1 2) layers, 3.3 Å apart. With its spins parallel, the net moment is 4.00 μB per formula unit, which counts the spin outside the spheres too.", "This is the lowest state found from 22 collinear starts. The list's distances and energies, per Fe, are from rougher runs with fewer k-points, on the structure relaxed from parallel spins. With the full k-points, and relaxed only where that promised a gain, this state lies 1.5 meV per Fe below parallel spins. Relaxing this order promised next to no gain, so its structure is the one to which the parallel start relaxed. The list leaves out further states, from −1.4 up.", "The electrons with a U may settle in several states, and this is the lowest that a search found in this cell. The orbitals with a U have less symmetry than the starting structure, and the atoms were free to follow. A run that starts from free atoms' orbitals, with high parallel spins, ends instead in another insulating state. That lies 3 meV per atom above the lowest state that a search of the orbitals finds, with both on a starting guess that a learned potential had relaxed and DFT hadn't."]}}